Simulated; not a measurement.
{"formula": "Tl2NiGeO6", "space_group": "C2/m", "property": "relaxed structure and formation energy", "method": {"name": "r²SCAN+U (U = 2.4 eV on Ni)", "program": "our DFT code", "known_error": "On oxides and halides with a U in our tests, it missed measured formation enthalpies by 0.03 eV per atom and volumes by 1% on average. Its competing phases and elements may have used any of our builds. Put on one zero, their energies agreed within 0.13 meV per atom in nine of ten, but about one magnetic run in fifty ended in another state."}, "notes": ["A learned potential took the relaxation's first steps, and DFT finished it. No distortion of lower symmetry was looked for, except any that an order of spins or orbitals brings, so the crystal may be unstable against one.", "The values with spin–orbit coupling rest on a further run, with no atom moved and the spins started along c. All the others leave it out. In our tests on six compounds, our DFT code and VASP differed by 0.01 eV per atom on average in the coupling's effect on the formation energy.", "The hull is built from a list of measured and predicted phases of these elements, in the same method. Most of those were relaxed by a learned potential and then loosely by DFT, which in a few left the potential's cell as it was.", "The energies of the metals with a U, and of O₂, F₂ and Cl₂, each have a shift that is fitted to measured formation enthalpies.", "A label such as O1 counts that element's sites, in the structure's order.", "The formation energy is relative to hcp Tl, Ni's fitted energy, diamond Ge and O₂'s fitted energy.", "Our list of phases has no other structure of this formula, so none was compared.", "Its gap is called direct or indirect in the zone of the magnetic cell, which is twice as large as the crystal's primitive cell and folds its bands.", "In our tests on oxides of divalent Mn or Ni, the gap in r²SCAN with a U was mostly too narrow, by up to 1.8 eV.", "r²SCAN+U can choose the wrong magnetic order, or give one to a crystal that really has none."], "values": {"formation_energy_eV_per_atom": -1.227, "energy_above_hull_meV_per_atom": 53, "band_gap_eV": 0.6, "gap_is_direct": false, "least_direct_gap_eV": 0.65, "density_g_per_cm3": 9.45, "volume_Å3_per_atom": 11.18, "magnetic_order": "antiferromagnetic", "kind_of_order_is_decided_in_this_method": true, "net_moment_μB_per_formula_unit": 0.0, "formation_energy_with_spin_orbit_eV_per_atom": -1.209, "band_gap_with_spin_orbit_eV": 0.61, "dimensions_of_bonding": 3, "is_polar": false, "nearest_neighbours_Å": {"Ge–O": 1.89, "Ni–O": 2.04, "Tl–O": 2.11}, "neighbours": {"Tl": "7 O (5 at 2.11 to 2.32 and 2 at 2.83 Å) [distorted TlO₅ square pyramid; 5 more O at 3.15 to 3.19 Å]", "Ni": "6 O (4 at 2.04 and 2 at 2.17 Å) [NiO₆ octahedron, angles 86 to 94°]", "Ge": "6 O (4 at 1.89 and 2 at 1.94 Å) [GeO₆ octahedron]", "O1": "1 Ge at 1.94 Å, 3 Tl (1 at 2.11 and 2 at 2.83 Å) and 1 Ni at 2.17 Å", "O2": "1 Ge at 1.89 Å, 1 Ni at 2.04 Å (Ge–O–Ni 149°) and 2 Tl at 2.29 and 2.32 Å"}, "shortest_distances_of_other_pairs_Å": {"Tl–Ge": 3.18, "Tl–Ni": 3.19, "Tl–Tl": 3.62, "Ni–Ge": 3.79}, "lowest_mixture_of_other_formulas": [{"formula": "Tl2O3", "space_group": "Ia-3", "share_of_atoms": 0.375, "formation_energy_eV_per_atom": -0.872, "structure_is_from": "the Materials Project"}, {"formula": "Ni2GeO4", "space_group": "Fd-3m", "share_of_atoms": 0.35, "formation_energy_eV_per_atom": -1.587, "structure_is_from": "the Materials Project"}, {"formula": "Tl2Ge2O7", "space_group": "Fd-3m", "share_of_atoms": 0.275, "formation_energy_eV_per_atom": -1.446, "structure_is_from": "the Materials Project"}], "energy_above_that_mixture_meV_per_atom": 53}, "structure": {"cell": {"a": 9.405, "b": 5.431, "c": 5.279, "beta": 124}, "sites": [["Tl", "4i", 0.2495, 0, 0.727], ["Ni", "2a", 0, 0, 0], ["Ge", "2d", 0, 0.5, 0.5], ["O", "4i", 0.2659, 0, 0.1413], ["O", "8j", 0.0677, 0.2572, 0.3308]], "relaxed_in": "r²SCAN+U (U = 2.4 eV on Ni)", "before_relaxation": {"source": "a calculated one from the Alexandria database", "space_group": "C2", "cell": {"a": 9.567, "b": 5.501, "c": 5.334, "beta": 123.85}, "sites": [["Tl", "4c", 0.2499, 0, 0.7259], ["Ni", "2a", 0, 0.006, 0], ["Ge", "2b", 0, 0.5067, 0.5], ["O", "4c", 0.0681, 0.2623, 0.3322], ["O", "4c", 0.0684, 0.7489, 0.3286], ["O", "4c", 0.2337, 0.5157, 0.8588]]}}, "notes_on_the_results": {"notes": ["The crystal's relaxation began in space group C2 with 10 atoms in the primitive cell, and ended within 0.03 Å of the higher symmetry of space group C2/m.", "Through its 7 O, Tl shares edges with 4 Tl, 3 Ni and 3 Ge, and corners with 2 Tl, 1 Ni and 1 Ge. Through its 6 O, Ni shares edges with 6 Tl, and corners with 2 Tl and 6 Ge. Through its 6 O, Ge shares edges with 6 Tl, and corners with 2 Tl and 6 Ni.", "The relaxed crystal is itself among the listed phases, one from Alexandria.", "Occupations of the d shells' natural orbitals, out of 1 for each spin, with U = 2.4 eV on Ni: Ni, majority 1.00 × 3, 0.99 × 2 and minority 1.00, 0.99 × 2, 0.15, 0.12."]}, "run_times": {"relaxation_and_ground_state": ["The learned potential PET-OMat, first guess at the structure, which DFT may not use (10 atoms): 11 s on 4 vCPUs (Intel Xeon).", "Our DFT code, r²SCAN+U single point, 4 runs (10 atoms, spin-polarised): from 9 s (72 k-points) to 44 s (7×7×7 k-mesh) on 4 vCPUs, summing to 91 s.", "Our DFT code, r²SCAN+U single point (20 atoms, 192 k-points, spin-polarised): 37 s on 16 vCPUs (AMD EPYC).", "Our DFT code, r²SCAN+U search for the lowest filling of the orbitals (10 atoms, 24 k-points, spin-polarised, light settings): 15 s on 4 vCPUs (Intel Xeon Platinum 8488C).", "Our DFT code, r²SCAN+U relaxation (10 atoms, 162 k-points, spin-polarised, 9 steps): 83 s on 4 vCPUs (Intel Xeon Platinum 8375C).", "Our DFT code, r²SCAN+U relaxation (20 atoms, 90 k-points, spin-polarised, 7 steps): 43 s on 16 vCPUs (Intel Xeon).", "Our DFT code, r²SCAN+U single point, 6 runs (10 atoms, light settings): from 10 s (162 k-points) to 32 s (6×6×6 k-mesh, spin-polarised) on 4 vCPUs (Intel Xeon), summing to 2.0 min.", "Our DFT code, r²SCAN+U single point, 5 runs (20 atoms, spin-polarised, light settings): from 8 s (90 k-points) to 9 s (108 k-points) on 16 vCPUs, summing to 42 s.", "Our DFT code, r²SCAN+U single point with band energies, 2 runs (20 atoms, 192 k-points, spin-polarised): 14 s (bands at 29 k-points) and 46 s (bands at 294 k-points) on 16 vCPUs (AMD EPYC).", "Our DFT code, r²SCAN+U single point with band energies (20 atoms, 60 k-points, bands at 13 k-points, spin-polarised): 36 s on 4 vCPUs (Intel Xeon Platinum 8488C).", "Our DFT code, r²SCAN+U+SOC single point with band energies (20 atoms, 60 k-points, bands at 13 k-points): 3.8 min on 16 vCPUs (Intel Xeon).", "Together these used 2.2 vCPU-hours."]}}